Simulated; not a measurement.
{"formula": "GdPdIn2", "space_group": "Cmcm", "property": "orbital make-up of the electronic states", "method": {"name": "r²SCAN, with Löwdin's projections of the states", "program": "our DFT code", "known_error": "In our tests on 61 crystals, our DFT code and VASP agreed within 0.05 eV on a centre and 1 point on a share nine times in ten, but another choice of orbitals often changes a share by 10 to 60% of itself, and typically moves a centre by 0.1 eV, or by 0.3 for an early metal's d and 0.7 for a metal's p."}, "notes": ["Our DFT code projects the states on free atoms' orbitals, made orthogonal by Löwdin's method, and our own script averages over energy, so counts and shares are approximate.", "A shell's centre is the mean energy of the middle 80% of its filled states, over all its element's atoms, and its marks are the means around their 10% and 90% points. Its count includes its share of the bonds, so a formally empty shell has one too.", "r²SCAN puts Gd's filled 4f states about 3 eV too high, and its empty ones too low.", "Energies are from the Fermi level, and states are counted down to −12 eV, or −17 for Gd 5d, In 5s and In 5p. A shell may have gaps between its marks, so its centre is a mean and needn't be a level. Weight in a distant band can pull a mark far out, and the centre too.", "Densities of states are of both spins, and are converged to about 5%, except beside narrow peaks and in dips. Those at the Fermi level are averaged over about 0.1 eV, so beside a steep edge they take in its tail.", "The rest of the states lies in shells that aren't named, such as most elements' outer s, or in no orbital, as between the atoms. Most metals' empty p shells aren't projected on, so their neighbours' counts and shares take in part of that weight.", "The d shell of Gd is wide enough to take in part of the neighbours' states, so its weight in the filled states and at the Fermi level can be too high.", "These states are calculated without spin–orbit coupling, which would split Gd 4f and In 5p.", "The remaining notes are on the crystal's structure and ground state.", "r²SCAN can choose the wrong magnetic order in a metal."], "caution": "The crystal's structure or ground state is in some doubt; see the notes after the results.", "values": {"filled_shells": {"Gd 5d": {"electrons_per_atom": 2.1, "centre_eV": -2.34, "lower_mark_eV": -6.2, "upper_mark_eV": -0.3}, "Gd 4f": {"electrons_per_atom": 7.0, "centre_eV": -5.83, "lower_mark_eV": -5.9, "upper_mark_eV": -5.8}, "Pd 4d": {"electrons_per_atom": 9.3, "centre_eV": -3.39, "lower_mark_eV": -4.4, "upper_mark_eV": -2.3}, "In 5s": {"electrons_per_atom": 1.1, "centre_eV": -6.04, "lower_mark_eV": -8.2, "upper_mark_eV": -1.9}, "In 5p": {"electrons_per_atom": 2.2, "centre_eV": -2.79, "lower_mark_eV": -6.5, "upper_mark_eV": -0.5}}, "states_at_the_fermi_level_per_eV_per_atom": 0.42, "mean_states_per_eV_per_atom_in_ranges_from_the_fermi_level": {"−1.5 to 0 eV": 0.52, "−0.3 to 0 eV": 0.41, "0 to 0.3 eV": 0.36, "0 to 1.5 eV": 1.52}, "shares_at_the_fermi_level_percent": {"In 5p": 40, "Gd 5d": 38, "Pd 4d": 8, "In 5s": 5, "Gd 4f": 2, "the rest": 7}, "states_at_the_fermi_level_per_eV_per_atom_of_its_element": {"Gd 5d": 0.64, "Gd 4f": 0.04, "Pd 4d": 0.13, "In 5s": 0.045, "In 5p": 0.34}}, "structure": {"cell": {"a": 4.548, "b": 10.601, "c": 7.398}, "sites": [["Gd", "4c", 0, 0.0736, 0.25], ["Pd", "4c", 0, 0.7926, 0.25], ["In", "8f", 0, 0.3618, 0.0494]], "relaxed_in": "r²SCAN", "starting_structure": "a calculated one from the Alexandria database"}, "ground_state": {"method": "r²SCAN", "program": "our DFT code", "energy_above_hull_meV_per_atom": 0, "magnetic_order": "ferromagnetic"}, "notes_on_the_results": {"notes": ["Within 1.5 eV of the Fermi level the density of states, per eV and atom and averaged over about 0.1 eV, is highest (6.69) at +1.30 eV. It stays above half of that from +1.18 to +1.43 eV. Within 1.5 eV of the Fermi level it is lowest (0.34) at +0.20 eV.", "The remaining notes are on the crystal's structure and ground state.", "Learned potentials relaxed some other structures of this formula and put them higher, and DFT didn't calculate them, so one may still be lower."]}, "run_times": {"this_property": ["Our DFT code, r²SCAN single point with density of states (8 atoms, 405 k-points, 2,304-point k-mesh for the density of states, spin-polarised): 51 s on 16 vCPUs (AMD EPYC)."]}}